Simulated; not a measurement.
{"formula": "LiPH2Se2", "space_group": "C2/m", "property": "relaxed structure and formation energy", "method": {"name": "r²SCAN+rVV10", "program": "dft", "known_error": "On layered crystals in our tests, it missed measured formation enthalpies by 0.08 eV per atom and volumes by 1.9% on average. Its competing phases and elements may have used any of our builds. Put on one zero, their energies agreed within 0.13 meV per atom in nine of ten, but about one magnetic run in fifty ended in another state."}, "notes": ["The hull is built from a list of measured and predicted phases of these elements, in the same method. Most of those were relaxed by a learned potential and then loosely by DFT, which in a few left the potential's cell as it was.", "The formation energy leaves out zero-point energy, which matters with so much hydrogen.", "A label such as Se1 counts that element's sites, in the structure's order.", "Our list of phases has no other structure of this formula, so none was compared.", "The gap in r²SCAN+rVV10 is typically 20 to 30% too narrow, by our tests."], "values": {"formation_energy_eV_per_atom": -0.436, "energy_above_hull_meV_per_atom": 8, "cohesive_energy_eV_per_atom": 2.98, "band_gap_eV": 1.82, "gap_is_direct": true, "least_direct_gap_eV": 1.82, "density_g_per_cm3": 3.02, "volume_Å3_per_atom": 18.14, "magnetic_order": "none", "dimensions_of_bonding": 2, "is_polar": false, "nearest_neighbours_Å": {"P–H": 1.41, "P–Se": 2.17, "Li–Se": 2.62}, "neighbours": {"Li": "4 Se (2 at 2.62 and 2 at 2.64 Å) [LiSe₄, with angles of 95, 100, 104 and 129°]", "P": "2 H at 1.41 Å (103° apart) and 2 Se at 2.17 Å (Se–P–Se 119°)", "H": "1 P at 1.41 Å", "Se1": "1 P at 2.17 Å and 2 Li at 2.62 Å", "Se2": "1 P at 2.17 Å and 2 Li at 2.64 Å"}, "shortest_distances_of_other_pairs_Å": {"Li–Li": 3.36}, "lowest_mixture_of_other_formulas": [{"formula": "Li4P2Se6", "space_group": "P-3m1", "share_of_atoms": 0.5, "formation_energy_eV_per_atom": -0.858, "structure_is_by_analogy": true}, {"formula": "H2", "space_group": "I4/mmm", "share_of_atoms": 0.333, "formation_energy_eV_per_atom": -0.004, "structure_is_from": "the Materials Project"}, {"formula": "PSe", "space_group": "P2_1/c", "share_of_atoms": 0.167, "formation_energy_eV_per_atom": -0.082, "structure_is_from": "the Materials Project"}], "energy_above_that_mixture_meV_per_atom": 8}, "structure": {"cell": {"a": 10.231, "b": 6.909, "c": 6.557, "beta": 110.07}, "sites": [["Li", "4g", 0, 0.2434, 0], ["P", "4i", 0.2998, 0, 0.2688], ["H", "8j", 0.1229, 0.3399, 0.6177], ["Se", "4i", 0.1016, 0, 0.3223], ["Se", "4i", 0.2993, 0, 0.9378]], "relaxed_in": "r²SCAN+rVV10", "before_relaxation": {"source": "a calculated one, made by putting other elements into a structure from the Materials Project or the Crystallography Open Database and relaxing it with the learned potential PET-OMat", "space_group": "C2/m", "cell": {"a": 10.382, "b": 7.042, "c": 7.098, "beta": 105.93}, "sites": [["Li", "4g", 0, 0.2419, 0], ["P", "4i", 0.284, 0, 0.2484], ["H", "8j", 0.1445, 0.343, 0.6465], ["Se", "4i", 0.0836, 0, 0.2924], ["Se", "4i", 0.3071, 0, 0.9513]]}}, "notes_on_the_results": {"notes": ["DFT reaches this structure both by itself and after a learned potential has taken the relaxation's first steps. No distortion of lower symmetry was looked for, except any that an order of spins or orbitals brings, so the crystal may be unstable against one.", "Through its 4 Se, Li shares edges with 2 Li, and corners with 4 P. Through its 2 H and 2 Se, P shares corners with 4 Li.", "The strongest bonds, judged by their lengths, form layers, and the shortest contact between those is H–H at 2.46 Å. Between atoms other than H it is Se–Se at 3.62 Å.", "The formation energy is relative to bcc Li, black P (measured enthalpies usually start from red P or else from white P, which lies higher), H₂ molecules and trigonal Se.", "No moments survive from a start with parallel spins.", "The band gap is direct, at the zone-boundary point k = (1, 0, −0.5). Here k is in the reciprocal axes of the conventional cell."]}, "run_times": {"relaxation_and_ground_state": ["r²SCAN+rVV10 single point, 2 runs (12 atoms, 48 k-points, spin-polarised): 11 to 13 s each on 4 vCPUs (Intel Xeon).", "r²SCAN+rVV10 relaxation, 2 runs (12 atoms): 6 s (180 k-points, 2 steps) and 12 s (48 k-points, 10 steps) on 16 vCPUs.", "r²SCAN+rVV10 relaxation, 2 runs (12 atoms, 24 k-points): 9 s (4 steps) and 11 s (8 steps) on 4 vCPUs (Intel Xeon).", "r²SCAN+rVV10 single point with band energies (12 atoms, 48 k-points, bands at 101 k-points): 15 s on 16 vCPUs (Intel Xeon).", "r²SCAN+rVV10 single point with band energies (12 atoms, 48 k-points, bands at 25 k-points): 16 s on 4 vCPUs (Intel Xeon).", "Together these used 13 vCPU-minutes."]}}